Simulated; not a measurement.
{"formula": "Na2Fe(CO3)(PO4)", "space_group": "P2_1/m", "property": "effective masses", "method": {"name": "r²SCAN+U without spin–orbit coupling or phonons, as the bare bands' conductivity masses, averaged over each edge's carriers at 300 K", "program": "The DFT code and BoltzTraP2 26.3.1"}, "notes": ["A carrier's mass is the harmonic mean over directions.", "The distance to the next band is the least at one k-point, among the states within 0.1 eV of the edge.", "The moments are held in their order, which a real crystal may have lost at 300 K. Another order, even of nearly the same energy, can halve or double a heavy mass.", "Values are capped at 50 mₑ. A heavier mass is only rough, and the interpolation's noise can make it far too light.", "These masses can depend strongly on the U, and with the same U two codes differed by a quarter in one of our tests. Real carriers in such a crystal may hop as small polarons, which are left out.", "The remaining notes are on the crystal's structure and ground state.", "In our tests on oxides, the gap in r²SCAN with a U missed measured ones by 0.5 eV on average, and was about as often too wide as too narrow.", "r²SCAN+U can choose the wrong magnetic order, or give one to a crystal that really has none."], "caution": "Some of these results are doubtful; see the notes after them.", "structure": {"cell": {"a": 5.176, "b": 6.514, "c": 8.914, "beta": 91.1}, "sites": [["Na", "4f", 0.2362, 0.0049, 0.2741], ["Fe", "2e", 0.213, 0.25, 0.8585], ["C", "2e", 0.2745, 0.25, 0.5813], ["P", "2e", 0.7162, 0.25, 0.0732], ["O", "2e", 0.0466, 0.25, 0.6392], ["O", "2e", 0.3163, 0.25, 0.4445], ["O", "2e", 0.4168, 0.25, 0.0502], ["O", "2e", 0.4612, 0.25, 0.6833], ["O", "2e", 0.8412, 0.25, 0.9173], ["O", "4f", 0.2001, 0.5587, 0.8388]], "relaxed_in": "r²SCAN+U (U = 2.5 eV on Fe)", "starting_structure": "a calculated one from the Materials Project"}, "values": {"electron_mass_mₑ": "over 50", "electron_masses_by_direction_mₑ": {"along a": 32, "along c": "over 50", "along b": "over 50"}, "electron_density_of_states_mass_mₑ": 18, "effective_density_of_conduction_states_at_300_K_per_cm3": 1.9e+21, "distance_to_the_next_conduction_band_of_its_spin_eV": 0.03, "hole_mass_mₑ": "over 50", "hole_masses_by_direction_mₑ": {"at 11° from the normal to the bc plane": 28, "at 11° from c": "over 50", "along b": "over 50"}, "hole_density_of_states_mass_mₑ": 19, "effective_density_of_valence_states_at_300_K_per_cm3": 2.1e+21, "distance_to_the_next_valence_band_of_its_spin_eV": 0.01}, "ground_state": {"method": "r²SCAN+U", "program": "dft", "energy_above_hull_meV_per_atom": 3, "magnetic_order": "antiferromagnetic"}, "notes_on_the_results": {"notes": ["Electrons: 31.9 mₑ along a, 1800 along c and 18000 along b, with a harmonic mean of 94. Their density-of-states mass, with all bands and valleys, is 17.9 mₑ. At the edge's own wavevector, the next band of its spin lies 0.07 eV higher. Among the states within 0.1 eV of the edge, that vertical distance falls to about 0.03 eV.", "Holes: 27.6 mₑ at 11° from the normal to the bc plane, 110 at 11° from c and 12000 along b, with a harmonic mean of 66. Their density-of-states mass, with all bands and valleys, is 18.9 mₑ. At the edge's own wavevector, the next band of its spin lies 0.02 eV lower. Among the states within 0.1 eV of the edge, that vertical distance falls to about 0.01 eV.", "The magnetic cell is twice as large as the crystal's primitive cell. That folds the bands, so the next band can be the same one, brought from another wavevector."], "on_the_method": {"known_error": "We have no test on magnets or on bands as narrow as its electrons' and holes', whose masses depend strongly on the functional and the U, and whose real carriers often hop as small polarons."}}, "run_times": {"this_property": ["r²SCAN+U single point with band energies, 4 runs (48 atoms, 60 k-points, spin-polarised): from 38 s (bands at 40 k-points) to 4.0 min (bands at 320 k-points) on 16 vCPUs, summing to 9.1 min.", "BoltzTraP2, band interpolation and Boltzmann transport (48 atoms, 20 bands, 50 irreducible k-points): 5 s on 4 vCPUs (Intel Xeon).", "Together these used 2.4 vCPU-hours."]}}